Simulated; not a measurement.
{"formula": "NdNpO4", "space_group": "R-3m", "property": "magnetic ground state among collinear orders", "method": {"name": "r²SCAN", "program": "Our DFT code, and our DFT code for spin–orbit coupling", "known_error": "On compounds of Ce, Yb and the actinides in our tests, it told rightly whether a magnet has a net moment or is an antiferromagnet in 29 of 41, and gave moments to 30 of 43 that have no magnetic order."}, "notes": ["The moments are spins alone, and a site's is that within a sphere whose radius is about 0.4 of its atom's shortest bond.", "A label such as O2 counts that element's sites, in the structure's order.", "The values with spin–orbit coupling rest on a further run, with no atom moved and the spins started along c. All the others leave it out. A small change in an actinide's spin doesn't show that the coupling matters little.", "Nd is calculated as trivalent, with its 4f electrons held in the core, so their moment and levels are left out. Its PAW file is pslibrary's, regenerated with an added f projector that was set by agreement with VASP.", "A partly filled 5f shell has several states in r²SCAN, and a calculation can end in one that is up to 0.1 eV per atom above the lowest, with another gap and another ranking of the magnetic orders.", "The moments on neptunium are the spins alone, without the orbital moment, which opposes the spin and is usually as large or larger. The real moments on neptunium, and their order, may be quite different, or they may vanish.", "r²SCAN puts the filled 5f levels of neptunium too high and the empty ones too low, so the real gap may be much wider than r²SCAN's, as it was by 1.5 to 2 eV in our tests of three dioxides.", "With spin–orbit coupling a gap in r²SCAN is usually too narrow, so it needn't be nearer the real one than the gap without."], "caution": "Some of these results are doubtful; see the notes after them.", "structure": {"cell": {"a": 3.91, "c": 18.325}, "sites": [["Nd", "3a", 0, 0, 0], ["Np", "3b", 0, 0, 0.5], ["O", "6c", 0, 0, 0.1345], ["O", "6c", 0, 0, 0.3844]], "relaxed_in": "r²SCAN", "starting_structure": "a calculated one from the Open Quantum Materials Database"}, "values": {"magnetic_order_without_4f_moments": "ferromagnetic", "kind_of_order_is_decided_in_this_method": false, "net_moment_without_4f_moments_μB_per_formula_unit": 2.0, "magnetisation_without_4f_moments_T": 0.29, "site_moments_without_4f_moments_μB": {"Np": 1.82, "O2": -0.06}, "with_spin_orbit": {"sizes_of_spin_moments_without_4f_moments_μB": {"Np": 1.7}, "net_spin_moment_without_4f_moments_μB_per_formula_unit": 1.91}, "without_it_on_the_same_k_points": {"sizes_of_spin_moments_without_4f_moments_μB": {"Np": 1.81}, "net_spin_moment_without_4f_moments_μB_per_formula_unit": 2.0}, "list_of_orders_from_another_structure_or_filling": [{"order": "spins opposed in 2/3 of the Np–Np pairs at 3.90 Å, 2/3 at 6.54 Å and 1/3 at 6.75 Å", "energy_meV_per_magnetic_atom": -92}, {"order": "spins opposed in 2/3 of the Np–Np pairs at 3.90 Å, half at 6.54 Å and 1/3 at 6.75 Å", "energy_meV_per_magnetic_atom": -92}, {"order": "spins opposed in 2/3 of the Np–Np pairs at 3.90 Å, 1/3 at 6.54 Å and 1/3 at 6.75 Å", "energy_meV_per_magnetic_atom": -91}, {"order": "spins opposed in 2/3 of the Np–Np pairs at 3.90 Å, 1/3 at 6.54 Å and 2/3 at 6.75 Å", "energy_meV_per_magnetic_atom": -73}, {"order": "parallel spins", "energy_meV_per_magnetic_atom": 0}]}, "ground_state": {"method": "r²SCAN", "program": "Our DFT code, and our DFT code for spin–orbit coupling", "energy_above_hull_meV_per_atom": 0}, "notes_on_the_results": {"notes": ["Opposed spins lay about as low or lower in the rougher runs, and that order may not have been relaxed in the structure by which parallel spins then gained, so the kind of order isn't decided.", "By their coarse meshes of k-points, the list's energies can be several meV off.", "Learned potentials relaxed some other structures of this formula and put them higher, and DFT didn't calculate them, so one may still be lower.", "This is the lowest state found from nine collinear starts. The list's distances and energies, per Np, are from rougher runs with fewer k-points, on the structure to which parallel spins first relaxed. With the two compared states relaxed and with the full k-points, the best other state (spins opposed in 2/3 of the pairs at 3.90 Å, half at 6.54 Å and 1/3 at 6.75 Å) lies 5.7 meV per Np higher. The gap depends on the magnetic order: on the k-points of the final runs in r²SCAN, an order with opposed spins at +5.7 meV per Np has a gap about 0.5 eV wider than the given order's. The list leaves out further states, from −72 up.", "Parallel spins gain 117 meV per Np by a distortion that changes the crystal's symmetry, to which an opposed order led. Much of that gain may come from another filling of the f orbitals, and not from the atoms' moves.", "A distortion to a lower symmetry strains the crystal by up to 1.5% and shifts atoms by up to 0.02 Å, which is averaged out in the structure that is given. Before that averaging, Np has 8 O (2 at 2.12, 4 at 2.31 and 2 at 2.38 Å).", "Another order, which lay 1.6 meV per Np above parallel spins in the rougher runs, has no final run on this state's structure. So their lead may be smaller.", "The list is from before parallel spins gained 117 meV per Np, so its differences hold much of that gain, and aren't couplings of the spins.", "The earlier builds can't add it with PAW files that hold 4f electrons in the core. The runs started from the ground state's moments, but not from its filling of the f orbitals, and may have ended in another. The two runs' gaps are 0.49 eV with the coupling and 0.61 eV without it, and the gap that is given adds that change to the ground state's own. The run with the coupling was started afresh, and also from the state without it. They ended up to 5.9 meV per atom apart, and the lowest is given, though there may be lower states. The spins' common axis was held where it started, and another may be lower in energy."]}}